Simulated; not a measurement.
{"formula": "MgSb2Te4", "space_group": "R-3m", "property": "electronic permittivity and Born charges", "method": {"name": "HSE06 perturbation theory, with the ions held, on the structure from r²SCAN+rVV10", "program": "dft", "known_error": "In our tests of HSE06 on 19 crystals without moments, the electronic permittivity was typically 2% from the measured one, and at worst 35% too low."}, "notes": ["The indices and the reflectance, at normal incidence, hold well below the gap and above the vibrations, and the polarisability is by Clausius and Mossotti's relation. A single permittivity is a mean over directions, and the single index and the reflectance follow from the mean electronic permittivity. The principal indices are listed lowest first, and the birefringence is their spread.", "Tensors have x along a and y in the plane of a and b, and a Born tensor is that of the atom at its site's listed position, with a row for each direction of the field. An element's sites are numbered in the structure's order.", "The structure's stability wasn't tested in HSE06.", "The remaining notes are on the crystal's structure and ground state.", "The ground state's two gaps alone don't show whether spin–orbit coupling has inverted the bands.", "Without spin–orbit coupling, a narrow gap in r²SCAN+rVV10 of a compound of Sb, Te, Hg or Tl can be too wide as well as too narrow.", "With spin–orbit coupling a gap in r²SCAN+rVV10 is usually too narrow, unless the bands are inverted, so it needn't be nearer the real one than the gap without."], "caution": "Some of these results are doubtful; see the notes after them.", "structure": {"cell": {"a": 4.28, "c": 41.26}, "sites": [["Mg", "3a", 0, 0, 0], ["Sb", "6c", 0, 0, 0.4224], ["Te", "6c", 0, 0, 0.1295], ["Te", "6c", 0, 0, 0.2936]], "relaxed_in": "r²SCAN+rVV10", "starting_structure": "a calculated one from the Alexandria database"}, "values": {"electronic_permittivity": 19.0, "refractive_index": 4.36, "principal_refractive_indices": [3.798, 4.621, 4.621], "birefringence": 0.823, "reflectance_below_the_gap": 0.393, "electronic_polarisability_Å3_per_formula_unit": 44.7, "electronic_permittivity_tensor": [[21.4, 0, 0], [0, 21.4, 0], [0, 0, 14.4]], "born_charges_e": [{"site": "Mg", "mean": 4.05, "tensor": [[4.02, 0, 0], [0, 4.02, 0], [0, 0, 4.11]]}, {"site": "Sb", "mean": 5.56, "tensor": [[7.2, 0, 0], [0, 7.2, 0], [0, 0, 2.27]]}, {"site": "Te1", "mean": -2.93, "tensor": [[-4.06, 0, 0], [0, -4.06, 0], [0, 0, -0.68]]}, {"site": "Te2", "mean": -4.65, "tensor": [[-5.15, 0, 0], [0, -5.15, 0], [0, 0, -3.65]]}]}, "ground_state": {"method": "r²SCAN+rVV10", "program": "dft", "energy_above_hull_meV_per_atom": 14, "magnetic_order": "none"}, "notes_on_the_results": {"notes": ["Those differ slightly, which adds to the error of any difference between the runs, and can by itself fail a check.", "The field's first k-mesh was too coarse, so HSE06's response is from a finer one.", "Where the gap without exact exchange is narrow or closed, as it is here, HSE06's electronic permittivity can be far off.", "Spin–orbit coupling may invert the bands, and these values, which leave it out, could then be far off."]}, "run_times": {"this_property": ["HSE06 single point (7 atoms, 49 k-points): 12 s on 16 vCPUs (AMD EPYC).", "HSE06 DFPT permittivity and Born charges with their ground state (7 atoms, 49 k-points): 7.3 min on 32 vCPUs (AMD EPYC).", "r²SCAN DFPT permittivity and Born charges with their ground state (7 atoms, 49 k-points): 3.6 min on 4 vCPUs (Intel Xeon 6975P-C).", "r²SCAN DFPT permittivity and Born charges with their ground state (7 atoms, 196 k-points, further k-points of its own for the field's response): 38 s on 16 vCPUs (AMD EPYC).", "HSE06 DFPT permittivity and Born charges with their ground state (7 atoms, 128 k-points, further k-points of its own for the field's response): 6.6 min on 32 vCPUs (AMD EPYC).", "Together these used 7.9 vCPU-hours."]}}